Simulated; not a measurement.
{"formula": "HfIrPdGa", "space_group": "F-43m", "property": "Bader charges", "method": {"name": "r²SCAN, with Bader's analysis of the density", "program": "our DFT code", "known_error": "In our tests on over 100 crystals, our DFT code's and VASP's mean charges of an element differed by 0.01 e in the median, and by about 0.3 e at most, in perchlorates, where our DFT code's match a calculation with all the electrons."}, "notes": ["A Bader charge is not an oxidation state: in a salt it's usually smaller, and in an alloy it also counts how the atoms share the space.", "Our own script averages the atoms' charges, and gives any maximum of the density on a bond between two like atoms of a non-metal or metalloid to those atoms.", "Electrons between the atoms, as in an electride, count as an atom's unless the density has a maximum there.", "The values leave out spin–orbit coupling."], "structure": {"cell": {"a": 6.343}, "sites": [["Hf", "4a", 0, 0, 0], ["Ir", "4c", 0.25, 0.25, 0.25], ["Pd", "4d", 0.75, 0.75, 0.75], ["Ga", "4b", 0.5, 0.5, 0.5]], "relaxed_in": "r²SCAN", "starting_structure": "a calculated one from the Alexandria database"}, "values": {"mean_charges_e": {"Hf": 1.81, "Ir": -1.55, "Pd": -0.7, "Ga": 0.44}, "mean_basin_volumes_Å3": {"Hf": 12.1, "Ir": 21.7, "Pd": 17.2, "Ga": 12.8}}, "ground_state": {"method": "r²SCAN", "program": "our DFT code", "energy_above_hull_meV_per_atom": 84, "magnetic_order": "none"}, "run_times": {"this_property": ["Our DFT code, r²SCAN single point with Bader charges (4 atoms, 15×15×15 k-mesh): 26 s on 4 vCPUs (Intel Xeon)."]}}